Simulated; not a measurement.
{"formula": "Ti2Fe2RuIrAl2", "space_group": "P-4m2", "property": "magnetic moments under pressure", "method": {"name": "r²SCAN, from cells of slightly less and more volume with the shape and atoms relaxed, at 0 K", "program": "dft", "known_error": "In our tests of r²SCAN on three strongly magnetic metals, the net moment's fall with pressure was within 12% of the measured one in two of them, but three times too small in YFe₂, and in 29 crystals whose d ln m/d ln V was 1 or more, another meta-GGA found no magnetic order in half, and typically differed by a factor of two in the rest."}, "notes": ["The values leave out spin–orbit coupling.", "The remaining notes are on the crystal's structure and ground state.", "r²SCAN puts the magnetic metals Cr, Fe and Co too low in energy beside many of their compounds, so one that has been made can seem unstable, most of all where that element is among its competing phases.", "r²SCAN can give a metal moments that are too large, or that the real one lacks, and can choose the wrong order."], "caution": "Some of these results are doubtful; see the notes after them.", "structure": {"cell": {"a": 4.216, "c": 5.952}, "sites": [["Ti", "2g", 0, 0.5, 0.2416], ["Fe", "1a", 0, 0, 0], ["Fe", "1c", 0.5, 0.5, 0.5], ["Ru", "1b", 0.5, 0.5, 0], ["Ir", "1d", 0, 0, 0.5], ["Al", "2g", 0, 0.5, 0.7537]], "relaxed_in": "r²SCAN", "starting_structure": "a calculated one from the Open Quantum Materials Database"}, "values": {"log_moment_slope_with_log_volume": null, "hydrostatic_bulk_modulus_GPa": null}, "ground_state": {"method": "r²SCAN", "program": "dft", "energy_above_hull_meV_per_atom": 37, "magnetic_order": "ferrimagnetic"}, "notes_on_the_results": {"notes": ["Under pressure the cell's shape doesn't follow smoothly, so the numbers that follow may be far off, and don't count as results. With 2% less and more volume (steps of 0.02 in ln V), and the shape and atoms relaxed, in the same magnetic order, the pressure changes by +11.46 and −11.94 GPa, which is a bulk modulus of 585 GPa. Each 1% of volume changes a by 0.02% and c by 0.95%. The integral of the spin density's size, which is 0.26 μB per atom, changes by −11.51% when squeezed and by +3.08% when stretched. Those make no single slope, as where the spin state changes. The squeezed side alone gives a d ln m/d ln V of 5.75 and the stretched side 1.54, and neither counts as a result.", "Its elastic constants didn't settle whether the structure is mechanically stable, and these results are for it with its symmetry kept.", "The remaining notes are on the crystal's structure and ground state.", "In its magnetic order, a distortion strains the crystal by up to 0.3% and shifts atoms by up to 0.04 Å, which is averaged out in the structure that is given."]}, "run_times": {"this_property": ["r²SCAN relaxation in a fixed cell, 8 runs (32 atoms, 245 k-points, spin-polarised): from 4.7 min (4 steps) to 8.6 min (7 steps) on 16 vCPUs (AMD EPYC), summing to 56 min."]}}